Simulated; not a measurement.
{"formula": "Ba3Tm2O5F2", "space_group": "I4/mmm", "property": "band gap", "method": {"name": "HSE06, without phonons or spin–orbit coupling", "program": "our DFT code", "known_error": "In our tests on crystals other than halides to which it gave 4 to 6 eV, HSE06 missed 14 measured band gaps by 0.4 eV on average, nearly always too narrow, and 28 edges of absorption by as much, either way."}, "notes": ["Real 4f levels can lie within the gap, and absorb light below it.", "Coordinates of k are in the reciprocal axes of the conventional cell.", "The remaining notes are on the crystal's structure and ground state.", "Tm is calculated as trivalent, with its 4f electrons held in the core, so their moment and levels are left out. Its PAW file is pslibrary's, regenerated with an added f projector that was set by agreement with VASP.", "Tm's empty 4f level may really lie below the conduction band, and narrow the gap."], "structure": {"cell": {"a": 4.334, "c": 22.315}, "sites": [["Ba", "2a", 0, 0, 0], ["Ba", "4e", 0, 0, 0.1763], ["Tm", "4e", 0, 0, 0.4055], ["O", "2b", 0, 0, 0.5], ["O", "8g", 0, 0.5, 0.106], ["F", "4e", 0, 0, 0.2968]], "relaxed_in": "r²SCAN", "starting_structure": "a calculated one from the Alexandria database"}, "values": {"band_gap_eV": 5.26, "gap_type": "direct", "valence_top_at": "Γ", "conduction_bottom_at": "Γ", "least_direct_gap_eV": 5.26}, "ground_state": {"method": "r²SCAN", "program": "our DFT code", "energy_above_hull_meV_per_atom": 2, "band_gap_eV": 4.31, "magnetic_order_without_4f_moments": "none"}, "notes_on_the_results": {"notes": ["The valence bands are as high at the zone-boundary point k = (0, 0, 1), to within 0.01 eV."]}, "run_times": {"this_property": ["Our DFT code, HSE06 single point with band energies (12 atoms, 25 k-points, bands at 4 k-points): 53 s on 16 vCPUs (Intel Xeon)."]}}